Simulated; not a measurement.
{"formula": "CsLiTl2Br8", "space_group": "R32", "property": "effective masses", "method": {"name": "r²SCAN+rVV10 without spin–orbit coupling or phonons, as the bare bands' conductivity masses, averaged over each edge's carriers at 300 K", "program": "The DFT code and BoltzTraP2 26.3.1", "known_error": "In our tests against HSE06 with spin–orbit coupling, r²SCAN's mean masses were 8% off for the electrons of 12 semiconductors and 13% off for the holes of nine, which were mostly too light."}, "notes": ["A carrier's mass is the harmonic mean over directions.", "The distance to the next band is the least at one k-point, among the states within 0.1 eV of the edge.", "Spin–orbit coupling on its heavy atoms can change the masses markedly.", "Coordinates of k are in the reciprocal axes of the conventional cell.", "The remaining notes are on the crystal's structure and ground state.", "The gap of a halide in r²SCAN+rVV10 is typically 25 to 35% too narrow, by our tests.", "With spin–orbit coupling a gap in r²SCAN+rVV10 is usually too narrow, so it needn't be nearer the real one than the gap without."], "structure": {"cell": {"a": 6.784, "c": 30.629}, "sites": [["Cs", "3a", 0, 0, 0], ["Li", "3b", 0, 0, 0.5], ["Tl", "6c", 0, 0, 0.2499], ["Br", "6c", 0, 0, 0.3346], ["Br", "18f", -0.0025, 0.3671, 0.2268]], "relaxed_in": "r²SCAN+rVV10", "starting_structure": "a calculated one from the Alexandria database"}, "values": {"electron_mass_mₑ": 0.61, "electron_masses_by_direction_mₑ": {"in the ab plane": 0.51, "along c": 1.0}, "electron_density_of_states_mass_mₑ": 0.59, "effective_density_of_conduction_states_at_300_K_per_cm3": 1.1e+19, "conduction_bottom_at": "Γ", "distance_to_the_next_conduction_band_eV": 0.23, "hole_mass_mₑ": 2.3, "hole_masses_by_direction_mₑ": {"in the ab plane": 1.8, "along c": 4.8}, "hole_density_of_states_mass_mₑ": 3.1, "effective_density_of_valence_states_at_300_K_per_cm3": 1.4e+20, "valence_top_at": "near k = (0, 0, 1.2)", "distance_to_the_next_valence_band_eV": 0.0}, "ground_state": {"method": "r²SCAN+rVV10", "program": "dft", "energy_above_hull_meV_per_atom": 42, "magnetic_order": "none"}, "run_times": {"this_property": ["r²SCAN+rVV10 single point with band energies, 5 runs (12 atoms, 25 k-points): from 4 s (bands at 28 k-points) to 49 s (bands at 320 k-points) on 16 vCPUs, summing to 2.3 min.", "r²SCAN+rVV10 single point with band energies (12 atoms, 25 k-points, bands at 1 k-point): 9 s on 4 vCPUs (Intel Xeon).", "BoltzTraP2, band interpolation and Boltzmann transport (12 atoms, 9 bands, 223 irreducible k-points): 5 s on 4 vCPUs (AMD EPYC).", "Together these used 38 vCPU-minutes."]}}